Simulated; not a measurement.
{"property": "hyperfine couplings of a paramagnetic defect, as ESR and ENDOR would see them", "host": "bixbyite In₂O₃", "formula": "In2O3", "defect": "Ge on a site of In next to an interstitial F", "symbol": "Ge_In–F_i", "charge": 1, "spin_S": "1/2", "lies_on": "site 1 of In's 2 kinds (6 O at a mean 2.18 Å in the crystal)", "method": "Every coupling is calculated by DFT, and not measured, in the plane-wave PAW program VASP 6.6.1 (a patched build), with the tensors as in Szász, Hornos, Marsman and Gali (Phys. Rev. B 88, 075202). Each is under its method's name: the screened hybrid HSE06; DD-PBE0, an unscreened hybrid with a share of 1/ε∞ = 0.232 of exact exchange (with ε∞ from r²SCAN in our DFT code); the meta-GGA r²SCAN; or the GGA PBEsol. With less exact exchange a trapped carrier tends to spread further. The cell has 160 sites, on r²SCAN's lattice from our DFT code, with the Γ point alone, a cutoff of 400 eV and the PAW files F, Ge_d_GW, In_d and O. The starting structure and the spin came from an earlier search over sites, shapes and spins, in r²SCAN and HSE06 in our DFT code. HSE06 relaxed it at that spin, aiming at forces under 0.05 eV/Å. Each method was then made self-consistent at that one structure and spin, from HSE06's orbitals. The contact term includes VASP's perturbative term for the core's polarisation at F and O, which VASP finds with a GGA's potential in every method. It leaves out the frozen core's polarisation at Ge and In. The calculation is scalar-relativistic, with no spin–orbit coupling, and so has no g shift and no orbital term. It has no vibrations either. Nuclear spins, moments and abundances are from EasySpin's table, after Stone (IAEA INDC(NDS)-0658 and 0650).", "lab_check": "For nuclei other than transition-metal guests' own, the method passed its check against 73 measured couplings of 45 centres: HSE06's median error in a coupling's size was 7%, with 65 within 30%. DD-PBE0's was 7%, r²SCAN's 10% and PBEsol's 19%. HSE06's median error in 16 measured quadrupole couplings' sizes was 8%, and 58 of 71 centres had the point group of their source's model. Signs weren't checked, and many of the measured values were read from abstracts or from others' tables. Another 8 measured centres have no finished calculation.", "known_error": "In tests in HSE06 on a few centres, the largest coupling of the atom with the most spin changed by up to 7% in a cell twice as large (5 centres, in SiC, AlN, Si₃N₄ and HfO₂), by up to 3% with a higher cutoff and finer grids (9 centres), and by under 1% when relaxed further (10). In the first two of those tests, weaker couplings changed by up to 11% and 6%. All of those were at the Γ point. For five more centres in smaller cells of InGaZnO₄, In₂O₃ and ZnO, three of them at a mean-value point, the higher cutoff and finer grids changed none by over 4%. In narrower gaps the spin reaches further, and the errors are larger: for Se⁺ in Si, in PBEsol, 512 sites on a mesh changed the nearest Si's coupling by about 20%, and a weaker one by over a factor of two. Each PAW file was tested on a few small radicals or free ions, against all-electron X2C in PySCF in the same functional, with the coupling's operator by our own code. Each isotope below has VASP's error in a for the worst test with s-like spin, and for the worst with pure p or d spin, whose a comes from polarisation alone, where there was such a test. Those errors are percentages of the all-electron HSE06 value, and a positive one lies on the side away from zero. With p or d spin, much of r²SCAN's and PBEsol's difference from HSE06 in a is this error in the core's treatment, so b and the atoms' spins compare the functionals more fairly. The field gradients weren't tested in that way. Quadrupole couplings of B, Zn, Ga, Ge and In may be somewhat off. Searching 61 defects again, with three times the random moves, found a lower state at 7 of their 183 stable charges (4%).", "definitions": "Couplings are for H = S·A·I, with the state's whole spin S, and include the sign of the isotope's magnetic moment. The isotropic part a is the contact term. The axial part b is half of the dipolar principal value of largest size, so an axial tensor has a + 2b along its axis and a − b across it. At g = 2, 28.0 MHz splits a line by 1 mT. Vzz is the electric field gradient's principal value of largest size, and η is |Vxx − Vyy|/|Vzz|. In the methods other than HSE06, b and Vzz are from the principal values whose axes lie nearest to HSE06's. An atom's spin is the net spin, in electrons, of all the space that is nearer to it than to any other atom, so a vacancy's is shared among its neighbours. The parts by angular momentum are those within its PAW sphere, which misses much of a diffuse orbital and can take in some of a neighbour's. Places are in Å from the defect's middle. They and the axes are in the Cartesian frame of the primitive cell below. A small v is a vacancy.", "notes": ["The search met a lower state, at this charge or another, in which the host had rearranged further or another defect had formed. That state wasn't taken as a start."], "structure_in_HSE06": {"in_words": "One F lies between the sites, with 3 In at 2.10 to 2.66 Å and 4 O at 2.34 to 2.72 Å. One Ge lies on a 6-fold site of In, with 6 O at 1.86 to 2.00 Å. Those two atoms are 3.79 Å apart. Of the host's other atoms, these have drawn apart: In–O from 2.21 to 3.16 Å.", "atoms_as_element_x_y_z_spin": ["F 0.81 1.49 -0.85 0.05", "Ge -0.81 -1.49 0.85 -0.01", "O -1.58 -2.71 2.03 0.00", "O -0.50 -0.44 -0.68 0.81", "O 0.50 -0.56 1.89 0.01", "O 0.50 -2.66 0.00 0.00", "O -2.07 -0.18 1.61 0.00", "O -2.05 -2.24 -0.52 0.13", "In 1.91 0.90 0.84 0.00", "In -0.82 1.24 -2.21 0.00", "O 3.07 2.38 -0.14 0.00", "O 0.57 2.82 -3.03 0.00", "In 2.10 3.63 -1.75 0.00", "O -1.78 2.28 -0.62 0.00", "O 0.69 2.31 1.81 0.00", "O 2.85 -0.43 -0.61 0.00", "O 0.62 -0.02 -3.29 0.00"]}, "spin_on_all_atoms_by_element": {"HSE06": {"F": 0.05, "Ge": -0.01, "In": -0.01, "O": 0.98}, "DD-PBE0": {"F": 0.05, "Ge": -0.01, "In": -0.01, "O": 0.97}, "r²SCAN": {"F": 0.06, "Ge": -0.01, "In": -0.01, "O": 0.97}, "PBEsol": {"F": 0.07, "Ge": -0.01, "In": -0.01, "O": 0.95}}, "isotopes": {"¹⁹F": {"I": "1/2", "γ/2π_MHz/T": 40.078, "natural_abundance_percent": 100.0, "tests_on_radicals": {"with s-like spin": {"all_electron_a_in_HSE06_MHz": 999, "VASP's_error_percent": {"HSE06": -1, "r²SCAN": 7, "PBEsol": 0}}, "with pure p spin": {"all_electron_a_in_HSE06_MHz": 153, "VASP's_error_percent": {"HSE06": 32, "r²SCAN": 205, "PBEsol": 59}}, "VASP's_error_in_b_in_HSE06_percent": 1}}, "⁷³Ge": {"I": "9/2", "γ/2π_MHz/T": -1.49, "Q_barn": -0.19, "natural_abundance_percent": 7.73, "tests_on_radicals": {"with s-like spin": {"all_electron_a_in_HSE06_MHz": -209, "VASP's_error_percent": {"HSE06": -3, "r²SCAN": -4, "PBEsol": 0}}, "with pure p spin": {"all_electron_a_in_HSE06_MHz": -60.2, "VASP's_error_percent": {"HSE06": -12, "r²SCAN": -18, "PBEsol": 1}}, "VASP's_error_in_b_in_HSE06_percent": -1}}, "¹⁷O": {"I": "5/2", "γ/2π_MHz/T": -5.774, "Q_barn": -0.0256, "natural_abundance_percent": 0.038, "tests_on_radicals": {"with s-like spin": {"all_electron_a_in_HSE06_MHz": -275, "VASP's_error_percent": {"HSE06": 3, "r²SCAN": 15, "PBEsol": 6}}, "with pure p spin": {"all_electron_a_in_HSE06_MHz": -58.8, "VASP's_error_percent": {"HSE06": 5, "r²SCAN": 69, "PBEsol": 19}}, "VASP's_error_in_b_in_HSE06_percent": 2}}, "¹¹⁵In": {"I": "9/2", "γ/2π_MHz/T": 9.386, "Q_barn": 0.77, "natural_abundance_percent": 95.71, "tests_on_radicals": {"with s-like spin": {"all_electron_a_in_HSE06_MHz": 3007, "VASP's_error_percent": {"HSE06": -3, "r²SCAN": 0, "PBEsol": 1}}, "with pure p spin": {"all_electron_a_in_HSE06_MHz": -489, "VASP's_error_percent": {"HSE06": -3, "r²SCAN": 2, "PBEsol": -2}}, "VASP's_error_in_b_in_HSE06_percent": 0}}}, "about_the_shells": "No symmetry was imposed on the runs. The approximate point group has those of the crystal's operations that keep the nearby atoms within 0.07 Å (0.2 Å in a flexible network, if its bonds match), and the main spins and their couplings within 15%, in HSE06 or on a mesh if one was run. Spins and tensors are averaged over it, since the supercell and its k-point often have less symmetry than the defect. Where they split like nuclei by more than that, the group found is too low. A shell is the nuclei of one element that lie about as far from the defect's middle and whose principal values match within about 5% of the largest, by symmetry or by chance. Its values are their mean, and its place, neighbours and axis are those of one of them. Only the defect's own atoms, those with the most spin and the most strongly coupled are given, and none that lies nearly as close to the defect's image in the next cell. The values are for one frozen structure, whose spin can be gathered on fewer atoms than ESR finds. A real centre that hops or tunnels between like distortions shows their average, and one on another of the host's sites may differ.", "approximate_point_group": "C1", "shells": [{"nucleus": "¹⁹F", "count": 1, "role": "the defect's own", "place_Å": "0.81 1.49 -0.85", "from_the_nearest_atom_with_the_most_spin_Å": 2.34, "neighbours": "2 In at 2.10 to 2.14 Å and 1 O at 2.34 Å", "spin_on_each_atom": {"HSE06": 0.047, "DD-PBE0": 0.048, "r²SCAN": 0.056, "PBEsol": 0.067}, "spin_in_its_sphere_in_HSE06": {"s": 0.001, "p": 0.046}, "isotropic_a_MHz": {"HSE06": 83.0, "DD-PBE0": 80.2, "r²SCAN": 88.1, "PBEsol": 32.4}, "core's_part_of_a_in_HSE06_MHz": -68.1, "axial_b_MHz": {"HSE06": 99.4, "DD-PBE0": 101, "r²SCAN": 115, "PBEsol": 129}, "principal_values_in_HSE06_MHz": [282, -16.9, -15.8], "axis_of_b_in_HSE06": "0.52 0.84 -0.18"}, {"nucleus": "⁷³Ge", "count": 1, "role": "the defect's own", "place_Å": "-0.81 -1.49 0.85", "from_the_nearest_atom_with_the_most_spin_Å": 1.89, "neighbours": "6 O at 1.86 to 2.00 Å", "spin_on_each_atom": {"HSE06": -0.011, "DD-PBE0": -0.011, "r²SCAN": -0.011, "PBEsol": -0.008}, "spin_in_its_sphere_in_HSE06": {"s": -0.005, "p": -0.01, "d": -0.001}, "isotropic_a_MHz": {"HSE06": 15.1, "DD-PBE0": 14.8, "r²SCAN": 13.9, "PBEsol": 13.0}, "axial_b_MHz": {"HSE06": 0.41, "DD-PBE0": 0.41, "r²SCAN": 0.41, "PBEsol": 0.24}, "principal_values_in_HSE06_MHz": [15.9, 14.9, 14.4], "axis_of_b_in_HSE06": "0.38 -0.12 0.92", "quadrupole_coupling_eQVzz/h_MHz": {"HSE06": 17.9, "DD-PBE0": 18.0, "r²SCAN": 18.4, "PBEsol": 20.2}, "η_in_HSE06": 0.64}, {"nucleus": "¹⁷O", "count": 1, "role": "the one with the most spin in HSE06", "place_Å": "-0.50 -0.44 -0.68", "neighbours": "1 Ge at 1.89 Å and 2 In at 2.29 to 2.37 Å", "spin_on_each_atom": {"HSE06": 0.811, "DD-PBE0": 0.804, "r²SCAN": 0.742, "PBEsol": 0.626}, "spin_in_its_sphere_in_HSE06": {"s": 0.012, "p": 0.671}, "isotropic_a_MHz": {"HSE06": -51.9, "DD-PBE0": -49.8, "r²SCAN": -95.1, "PBEsol": -28.0}, "core's_part_of_a_in_HSE06_MHz": 108, "axial_b_MHz": {"HSE06": -125, "DD-PBE0": -124, "r²SCAN": -115, "PBEsol": -95.3}, "principal_values_in_HSE06_MHz": [-301, 73.2, 72.5], "axis_of_b_in_HSE06": "0.61 0.71 0.35", "quadrupole_coupling_eQVzz/h_MHz": {"HSE06": -11.9, "DD-PBE0": -11.8, "r²SCAN": -10.4, "PBEsol": -7.58}, "η_in_HSE06": 0.5}, {"nucleus": "¹⁷O", "count": 1, "place_Å": "-2.05 -2.24 -0.52", "from_the_nearest_atom_with_the_most_spin_Å": 2.38, "neighbours": "1 Ge at 2.00 Å and 3 In at 2.21 to 2.28 Å", "spin_on_each_atom": {"HSE06": 0.132, "DD-PBE0": 0.135, "r²SCAN": 0.159, "PBEsol": 0.184}, "spin_in_its_sphere_in_HSE06": {"s": 0.004, "p": 0.119}, "isotropic_a_MHz": {"HSE06": -27.3, "DD-PBE0": -26.5, "r²SCAN": -33.2, "PBEsol": -17.4}, "core's_part_of_a_in_HSE06_MHz": 19.7, "axial_b_MHz": {"HSE06": -23.1, "DD-PBE0": -23.6, "r²SCAN": -27.1, "PBEsol": -29.8}, "principal_values_in_HSE06_MHz": [-73.6, -4.37, -4.07], "axis_of_b_in_HSE06": "0.62 0.77 -0.17", "quadrupole_coupling_eQVzz/h_MHz": {"HSE06": -2.91, "DD-PBE0": -2.91, "r²SCAN": -2.88, "PBEsol": -2.8}, "η_in_HSE06": 0.36}, {"nucleus": "¹¹⁵In", "count": 1, "place_Å": "-3.31 -3.56 0.77", "from_the_nearest_atom_with_the_most_spin_Å": 4.45, "neighbours": "6 O at 2.12 to 2.31 Å", "spin_on_each_atom": {"HSE06": 0.002, "DD-PBE0": 0.002, "r²SCAN": 0.003, "PBEsol": 0.005}, "spin_in_its_sphere_in_HSE06": {"s": -0.001, "p": 0.001, "d": 0.003}, "isotropic_a_MHz": {"HSE06": -37.3, "DD-PBE0": -36.6, "r²SCAN": -49.2, "PBEsol": -46.6}, "axial_b_MHz": {"HSE06": 3.26, "DD-PBE0": 3.41, "r²SCAN": 3.95, "PBEsol": 4.93}, "principal_values_in_HSE06_MHz": [-40.8, -40.3, -30.8], "axis_of_b_in_HSE06": "0.54 0.61 -0.58", "quadrupole_coupling_eQVzz/h_MHz": {"HSE06": 177, "DD-PBE0": 177, "r²SCAN": 168, "PBEsol": 167}, "η_in_HSE06": 0.62}, {"nucleus": "¹¹⁵In", "count": 1, "place_Å": "1.38 -1.39 -1.76", "from_the_nearest_atom_with_the_most_spin_Å": 2.37, "neighbours": "6 O at 2.10 to 2.37 Å", "spin_on_each_atom": {"HSE06": -0.003, "DD-PBE0": -0.003, "r²SCAN": -0.003, "PBEsol": -0.003}, "spin_in_its_sphere_in_HSE06": {"s": -0.002, "p": -0.003}, "isotropic_a_MHz": {"HSE06": -35.3, "DD-PBE0": -34.7, "r²SCAN": -38.2, "PBEsol": -47.8}, "axial_b_MHz": {"HSE06": -1.56, "DD-PBE0": -1.53, "r²SCAN": -1.61, "PBEsol": -1.5}, "principal_values_in_HSE06_MHz": [-38.4, -33.8, -33.7], "axis_of_b_in_HSE06": "0.76 -0.43 -0.49", "quadrupole_coupling_eQVzz/h_MHz": {"HSE06": -198, "DD-PBE0": -197, "r²SCAN": -185, "PBEsol": -179}, "η_in_HSE06": 0.55}, {"nucleus": "¹¹⁵In", "count": 1, "place_Å": "-0.82 1.24 -2.21", "from_the_nearest_atom_with_the_most_spin_Å": 2.29, "neighbours": "1 F at 2.14 Å and 6 O at 2.14 to 2.29 Å", "spin_on_each_atom": {"HSE06": -0.004, "DD-PBE0": -0.003, "r²SCAN": -0.003, "PBEsol": -0.003}, "spin_in_its_sphere_in_HSE06": {"s": -0.002, "p": -0.003, "d": -0.001}, "isotropic_a_MHz": {"HSE06": -32.9, "DD-PBE0": -32.4, "r²SCAN": -31.6, "PBEsol": -37.0}, "axial_b_MHz": {"HSE06": -0.91, "DD-PBE0": -0.89, "r²SCAN": -1.04, "PBEsol": -0.92}, "principal_values_in_HSE06_MHz": [-34.7, -32.7, -31.3], "axis_of_b_in_HSE06": "0.14 -0.55 0.82", "quadrupole_coupling_eQVzz/h_MHz": {"HSE06": -113, "DD-PBE0": -113, "r²SCAN": -107, "PBEsol": -105}, "η_in_HSE06": 0.85}, {"nucleus": "¹¹⁵In", "count": 1, "place_Å": "-0.78 -3.91 -1.40", "from_the_nearest_atom_with_the_most_spin_Å": 3.55, "neighbours": "6 O at 2.12 to 2.28 Å", "spin_on_each_atom": {"HSE06": -0.001, "DD-PBE0": -0.001, "r²SCAN": -0.002, "PBEsol": -0.002}, "spin_in_its_sphere_in_HSE06": {"s": -0.001, "p": -0.001}, "isotropic_a_MHz": {"HSE06": -14.4, "DD-PBE0": -14.3, "r²SCAN": -17.5, "PBEsol": -18.7}, "axial_b_MHz": {"HSE06": -0.59, "DD-PBE0": -0.58, "r²SCAN": -0.76, "PBEsol": -0.72}, "principal_values_in_HSE06_MHz": [-15.6, -14.3, -13.3], "quadrupole_coupling_eQVzz/h_MHz": {"HSE06": 144, "DD-PBE0": 144, "r²SCAN": 138, "PBEsol": 141}, "η_in_HSE06": 0.87}], "agreement_between_methods": {"about": "Each is against HSE06. The overlap is 1 − Σ|s − s′|/Σ(|s| + |s′|) over all atoms, and is 1 where their spins are the same. The counts and the mean are over the shells above that have a principal value of 5 MHz or more in HSE06, and the mean is of the changes' sizes, in the principal value whose axis lies nearest to that of HSE06's largest. DD-PBE0 has nearly HSE06's share of exact exchange in this host, so their agreement is little test.", "DD-PBE0": {"overlap_of_the_atoms'_spins": 0.99, "shells_with_the_same_sign_of_a": "8 of 8", "same_strongest_shell": true, "mean_change_in_the_largest_principal_value_percent": 1}, "r²SCAN": {"overlap_of_the_atoms'_spins": 0.93, "shells_with_the_same_sign_of_a": "8 of 8", "same_strongest_shell": true, "mean_change_in_the_largest_principal_value_percent": 14}, "PBEsol": {"overlap_of_the_atoms'_spins": 0.82, "shells_with_the_same_sign_of_a": "8 of 8", "same_strongest_shell": false, "mean_change_in_the_largest_principal_value_percent": 19}}, "host_crystal": {"space_group": "Ia-3", "primitive_cell_Å": ["5.0785 5.0785 5.0785", "5.0785 -5.0785 -5.0785", "-5.0785 5.0785 -5.0785"], "supercell_matrix": [[-1, 1, 0], [-1, -1, -2], [-1, -2, -1]], "nearest_image_Å": 14.4}, "run_times": ["a rough start in PBEsol or PBEsol+U, an HSE06 relaxation, and the couplings in HSE06 and then in the three other methods, in VASP (161 atoms): 6,974 s on 32 vCPUs (Intel Xeon)."]}